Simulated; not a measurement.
{"material": "amorphous SiO₂/largely crystalline HfO₂ with an oxide layer of 75% Sc and 25% Be", "family": "dipole layers between amorphous silica and largely crystalline hafnia", "design": {"dopant": "Be", "codopant": "Sc", "share": 75}, "added_cations_1e14_per_cm2": {"Be": 1.81, "Sc": 5.44}, "method": "Learned potentials made this structure. NEP89 quenched the two films, and PET-MAD relaxed them, and then, with every mass set to 25 u, melted the middle of the stack at 5000 K, held it at 3200 K for 4.5 ps, cooled it to 1400 K in 9 ps and then to 100 K, and relaxed it. r²SCAN at 500 eV (PAW, Γ point, dipole correction) then relaxed it for up to 12 steps, towards 0.12 eV/Å. Atoms tagged 0 stayed where the potentials put them, and those tagged 2 moved as one body. The undoped stacks' and crystalline oxides' values were calculated beforehand in the DFT code, with the same PAW files. A threshold shift is the vacuum step of a blank, which is the same stack with a layer of HfO₂, less this stack's.", "check_against_measurements": "This method missed its check: for six elements, differences between mean shifts were 0.32 V off, where 0.25 was allowed and predicting no change gives 0.44. That supports a large change's direction, and not its size. The other quantities are unchecked. No measured shift was compared for Be. Measured with Sc alone, in other stacks: −0.05 V for a whole film of its oxide, with fixed charge taken out (Adachi et al., ECS Transactions 11(4), 157, 2007).", "limits": "There is no silicon channel, gate metal or fixed charge, and the layer was put at the interface by hand. The potentials have no explicit long-range electrostatics. PET-MAD's energies favour large dipoles more than r²SCAN's do, so it probably exaggerates differences between layers. The slab's free faces can set its gap. The melt's height is fixed by an assumed volume for each oxide, which the added thickness mostly repeats.", "note": "This is one small glass. Its step scatters from glass to glass by 0.6 to 1.2 V, depending on the layer, so only the mean of many is a prediction. A state's shares are as the DFT code divides it among the atoms, and another division would give other shares.", "zero_of_the_shifts": "The blank only adds HfO₂ to HfO₂, which should shift nothing, yet its vacuum step lies 0.26 ± 0.05 V from that of the stack with no layer, for an unknown cause. So the zero of these shifts is unsure by about that much, and those from the blank were mostly more negative than the measured ones. This layer's mean shift is negative from the blank and positive from the stack with no layer, so the calculation doesn't show which way it moves a threshold.", "threshold_shift_of_all_cells_V": {"mean": -0.103, "standard_error": 0.061, "cells": 128, "mean_from_the_stack_with_no_layer": 0.162}, "r2SCAN": {"vacuum_step_hafnia_less_silica_eV": -1.349, "slab_gap_eV": 4.268, "highest_filled_state_shares": {"O": 0.94, "Si": 0.0, "Hf": 0.04, "Be": 0.0, "Sc": 0.02}, "lowest_empty_state_shares": {"O": 0.39, "Si": 0.0, "Hf": 0.61, "Be": 0.0, "Sc": 0.0}, "threshold_shift_V": 0.322, "largest_force_left_eV_per_angstrom": 0.228, "dopants": {"Be": {"effective_coordination_number": 3.45, "oxygen_bond_angstrom": 1.587, "share_of_its_oxygens_on_Si": 0.57, "share_of_its_oxygens_on_Hf": 0.14}, "Sc": {"effective_coordination_number": 4.55, "oxygen_bond_angstrom": 2.053, "share_of_its_oxygens_on_Si": 0.44, "share_of_its_oxygens_on_Hf": 0.6}}, "Si_O_Si_bridges": 41, "oxygens_on_one_Si": 14, "O_O_bonds": 0}, "structure_from_the_learned_potentials": {"cell_angstrom": [10.5, 10.5, 28.0], "elements": "O Si O Si O O O O O O Si O Si O O O O Si O Si O O O Si O O Si O O O O Si Si Si O O Si O Si O O O O O O O Si Si Si O Si O Si Si O Si O O O O Si O Si Si O O O O O O Si O O Hf O O O O O O O Hf O O Hf O O Hf Hf Hf Hf O O O O O Hf O O O O O Hf O Hf Hf Hf O Hf O Hf Hf O O O Hf O Hf Hf O O O O Hf O O O O O O Hf O O Hf O O Hf O O Hf Hf O O O Be O O O O Be Sc Sc O O O Sc O Sc O Sc Sc O O", "tags": "1000110001011011010110111001100111110001110011100010011110000100000001001121121222111222111222112121122121211221121121122122122221122211211222111111111111111111111", "positions_angstrom": [[0.767, 3.085, 10.346], [8.499, 0.38, 6.413], [6.005, 5.307, 8.005], [9.253, 5.872, 6.948], [7.219, 9.354, 12.114], [7.11, 3.653, 9.633], [2.183, 1.842, 8.194], [8.112, 10.235, 7.856], [0.698, 2.908, 6.273], [6.384, 9.149, 9.57], [9.8, 2.844, 7.12], [9.24, 4.901, 9.991], [0.981, 1.84, 9.312], [5.594, 0.103, 7.386], [0.182, 7.073, 13.363], [9.599, 10.299, 13.226], [1.512, 9.627, 7.862], [7.282, 7.438, 15.18], [10.091, 1.973, 8.457], [9.273, 6.53, 9.852], [4.631, 4.014, 10.09], [7.318, 10.379, 5.401], [6.924, 1.095, 9.675], [4.734, 3.468, 11.648], [8.767, 2.588, 11.225], [7.854, 5.862, 6.116], [1.434, 7.113, 6.099], [1.432, 9.362, 12.108], [2.595, 8.595, 9.849], [1.994, 0.681, 5.833], [9.397, 4.352, 7.486], [0.587, 6.076, 12.13], [0.719, 10.202, 13.403], [2.894, 1.936, 13.4], [1.273, 5.261, 15.313], [3.659, 0.093, 11.114], [5.011, 2.874, 6.198], [5.503, 6.865, 5.898], [4.252, 7.87, 5.906], [8.166, 7.348, 10.624], [1.213, 9.321, 14.692], [1.181, 0.491, 10.169], [9.069, 6.907, 8.211], [4.816, 9.271, 5.19], [0.228, 6.761, 10.679], [5.993, 6.963, 14.372], [7.281, 2.37, 10.576], [2.5, 8.381, 8.254], [2.096, 2.129, 6.589], [8.59, 2.023, 6.39], [2.258, 9.927, 10.756], [5.71, 4.23, 5.617], [5.738, 3.947, 8.881], [9.894, 3.764, 10.928], [10.374, 4.601, 12.256], [8.026, 9.882, 13.434], [2.201, 5.958, 12.496], [1.685, 7.072, 7.718], [0.053, 6.23, 5.98], [9.991, 10.393, 6.107], [1.025, 9.971, 6.332], [4.935, 4.556, 12.86], [6.66, 10.376, 8.568], [6.28, 5.552, 6.404], [3.852, 8.416, 7.372], [5.303, 1.534, 5.316], [3.381, 3.003, 6.164], [5.571, 2.79, 7.742], [1.128, 8.597, 5.504], [7.015, 7.677, 16.781], [5.718, 0.02, 5.763], [2.946, 6.941, 5.413], [7.676, 3.583, 15.447], [8.254, 9.292, 17.453], [6.437, 9.248, 20.99], [1.1, 8.065, 18.92], [6.46, 5.007, 17.366], [6.434, 4.002, 20.992], [9.886, 5.486, 17.069], [8.187, 3.676, 22.803], [8.187, 8.927, 22.803], [4.685, 5.116, 21.285], [4.217, 8.619, 12.979], [1.159, 0.415, 19.04], [8.323, 4.091, 17.205], [9.936, 9.25, 20.987], [1.193, 1.233, 22.75], [8.185, 10.365, 21.277], [3.148, 5.017, 14.212], [3.087, 1.378, 18.691], [1.257, 4.41, 17.166], [9.939, 1.275, 20.796], [4.687, 1.233, 22.75], [2.933, 4.003, 20.992], [6.565, 10.379, 17.126], [4.726, 4.487, 15.446], [4.687, 10.364, 21.278], [4.666, 0.046, 19.09], [1.184, 3.674, 22.81], [9.87, 0.065, 17.159], [2.877, 0.129, 17.125], [6.436, 6.526, 20.8], [2.935, 7.78, 22.382], [2.625, 2.966, 17.586], [2.935, 2.527, 22.377], [4.586, 4.007, 17.494], [9.936, 2.529, 22.378], [8.287, 5.37, 19.127], [9.774, 1.406, 18.657], [1.181, 8.927, 22.804], [1.186, 5.114, 21.285], [9.961, 6.789, 18.705], [8.264, 6.162, 14.976], [2.938, 1.28, 20.79], [8.173, 0.094, 19.131], [3.004, 6.822, 18.676], [4.682, 3.674, 22.806], [6.505, 6.574, 18.669], [1.218, 9.387, 17.31], [9.939, 3.999, 20.991], [8.179, 1.237, 22.747], [1.152, 5.411, 19.035], [1.192, 6.486, 22.754], [1.185, 10.366, 21.277], [8.236, 7.934, 18.929], [2.94, 6.53, 20.798], [2.934, 9.254, 20.995], [9.935, 6.525, 20.8], [8.188, 6.485, 22.756], [2.769, 8.11, 17.109], [6.277, 1.363, 18.583], [6.434, 1.276, 20.791], [4.687, 8.923, 22.803], [6.437, 7.777, 22.382], [3.064, 5.421, 17.272], [10.022, 8.034, 16.856], [9.936, 7.782, 22.379], [4.71, 5.37, 19.179], [4.854, 7.795, 18.618], [6.434, 2.528, 22.375], [8.188, 5.115, 21.283], [4.686, 6.483, 22.76], [4.732, 2.646, 19.101], [5.412, 2.13, 16.816], [4.704, 7.973, 14.403], [3.446, 6.955, 14.707], [4.194, 1.011, 13.803], [1.477, 1.126, 13.264], [10.29, 2.993, 17.553], [7.286, 8.566, 10.68], [2.358, 7.92, 13.412], [10.222, 6.626, 15.256], [8.078, 8.801, 14.728], [2.601, 3.096, 14.46], [6.064, 2.454, 11.707], [4.466, 9.253, 17.268], [7.954, 2.529, 18.434], [5.114, 10.209, 12.335], [4.991, 9.273, 15.375], [6.413, 4.788, 14.503], [5.602, 0.727, 15.31], [3.349, 2.694, 11.998], [7.008, 0.535, 13.94]]}, "structure_after_r2SCAN": {"cell_angstrom": [10.5, 10.5, 28.0], "elements": "O Si O Si O O O O O O Si O Si O O O O Si O Si O O O Si O O Si O O O O Si Si Si O O Si O Si O O O O O O O Si Si Si O Si O Si Si O Si O O O O Si O Si Si O O O O O O Si O O Hf O O O O O O O Hf O O Hf O O Hf Hf Hf Hf O O O O O Hf O O O O O Hf O Hf Hf Hf O Hf O Hf Hf O O O Hf O Hf Hf O O O O Hf O O O O O O Hf O O Hf O O Hf O O Hf Hf O O O Be O O O O Be Sc Sc O O O Sc O Sc O Sc Sc O O", "tags": "1000110001011011010110111001100111110001110011100010011110000100000001001121121222111222111222112121122121211221121121122122122221122211211222111111111111111111111", "positions_angstrom": [[0.797, 3.131, 10.3], [8.499, 0.38, 6.413], [6.005, 5.307, 8.005], [9.253, 5.872, 6.948], [7.52, 9.558, 11.938], [7.099, 3.688, 9.666], [2.183, 1.842, 8.194], [8.112, 10.235, 7.856], [0.698, 2.908, 6.273], [6.365, 9.215, 9.658], [9.8, 2.844, 7.12], [9.207, 4.931, 10.02], [0.982, 1.868, 9.295], [5.594, 0.103, 7.386], [0.582, 7.212, 12.98], [9.982, 10.354, 13.038], [1.512, 9.627, 7.862], [7.601, 7.471, 14.694], [10.091, 1.973, 8.457], [9.356, 6.547, 9.811], [4.567, 3.913, 10.01], [7.318, 10.379, 5.401], [6.972, 1.114, 9.65], [4.874, 3.556, 11.581], [8.804, 2.646, 11.232], [7.854, 5.862, 6.116], [1.434, 7.113, 6.099], [1.819, 9.55, 12.046], [2.693, 8.669, 9.828], [1.994, 0.681, 5.833], [9.397, 4.352, 7.486], [0.884, 6.083, 11.843], [1.065, 10.265, 13.346], [3.134, 2.017, 13.587], [1.662, 5.32, 14.739], [3.792, 0.4, 10.742], [5.011, 2.874, 6.198], [5.503, 6.865, 5.898], [4.252, 7.87, 5.906], [8.336, 7.434, 10.623], [1.579, 9.296, 14.546], [1.17, 0.524, 10.149], [9.069, 6.907, 8.211], [4.816, 9.271, 5.19], [0.41, 6.705, 10.4], [6.399, 7.013, 13.768], [7.334, 2.382, 10.56], [2.5, 8.381, 8.254], [2.096, 2.129, 6.589], [8.59, 2.023, 6.39], [2.42, 10.099, 10.608], [5.71, 4.23, 5.617], [5.738, 3.947, 8.881], [9.944, 3.816, 10.918], [10.553, 4.691, 12.166], [8.393, 10.047, 13.222], [2.506, 5.943, 12.061], [1.685, 7.072, 7.718], [0.053, 6.23, 5.98], [9.991, 10.393, 6.107], [1.025, 9.971, 6.332], [5.367, 4.8, 12.47], [6.66, 10.376, 8.568], [6.28, 5.552, 6.404], [3.852, 8.416, 7.372], [5.303, 1.534, 5.316], [3.381, 3.003, 6.164], [5.571, 2.79, 7.742], [1.128, 8.597, 5.504], [7.291, 7.598, 16.296], [5.718, 0.02, 5.763], [2.946, 6.941, 5.413], [8.195, 3.589, 14.889], [8.691, 9.157, 16.925], [6.904, 9.067, 20.434], [1.57, 7.864, 18.35], [6.91, 4.878, 16.838], [6.902, 3.82, 20.436], [10.34, 5.303, 16.506], [8.655, 3.494, 22.246], [8.654, 8.746, 22.247], [5.152, 4.935, 20.729], [4.545, 8.701, 12.429], [1.633, 0.241, 18.48], [8.785, 3.937, 16.694], [10.403, 9.069, 20.431], [1.661, 1.052, 22.194], [8.653, 10.183, 20.721], [3.581, 5.018, 13.937], [3.569, 1.214, 18.174], [1.719, 4.162, 16.471], [10.406, 1.094, 20.24], [5.155, 1.052, 22.193], [3.4, 3.822, 20.436], [6.987, 10.26, 16.632], [5.218, 4.324, 14.936], [5.154, 10.182, 20.722], [5.149, -0.133, 18.561], [1.651, 3.492, 22.254], [10.308, -0.078, 16.61], [3.39, 0.009, 16.576], [6.903, 6.345, 20.244], [3.403, 7.598, 21.826], [3.063, 2.92, 17.37], [3.402, 2.345, 21.821], [5.017, 3.857, 17.009], [10.404, 2.348, 21.822], [8.754, 5.186, 18.578], [10.251, 1.241, 18.092], [1.649, 8.745, 22.248], [1.653, 4.933, 20.728], [10.433, 6.605, 18.152], [8.602, 6.211, 14.49], [3.406, 1.098, 20.234], [8.655, -0.076, 18.594], [3.399, 6.626, 18.086], [5.149, 3.492, 22.25], [6.946, 6.441, 18.128], [1.707, 9.272, 16.743], [10.406, 3.817, 20.435], [8.646, 1.055, 22.191], [1.632, 5.225, 18.431], [1.659, 6.305, 22.198], [1.652, 10.185, 20.721], [8.67, 7.745, 18.371], [3.408, 6.348, 20.242], [3.402, 9.073, 20.439], [10.403, 6.344, 20.244], [8.655, 6.304, 22.199], [3.262, 7.975, 16.576], [6.753, 1.22, 18.095], [6.901, 1.095, 20.235], [5.154, 8.742, 22.247], [6.904, 7.596, 21.826], [3.512, 5.281, 16.553], [10.423, 7.881, 16.376], [10.404, 7.6, 21.823], [5.107, 5.192, 18.62], [5.27, 7.608, 18.13], [6.901, 2.347, 21.819], [8.655, 4.934, 20.726], [5.153, 6.302, 22.203], [5.232, 2.482, 18.629], [5.861, 2.044, 16.358], [5.129, 8.009, 13.811], [3.906, 6.954, 14.167], [4.432, 1.045, 13.578], [1.722, 1.246, 13.371], [10.744, 2.806, 16.946], [7.449, 8.636, 10.658], [2.738, 7.858, 12.911], [10.564, 6.557, 14.808], [8.419, 8.875, 14.435], [2.852, 3.089, 14.772], [6.062, 2.377, 11.644], [4.98, 9.069, 16.765], [8.439, 2.352, 17.893], [5.337, 10.332, 11.803], [5.443, 9.21, 14.824], [6.9, 4.811, 14.046], [5.99, 0.678, 14.911], [3.484, 3.11, 12.354], [7.541, 0.785, 13.754]]}, "run_times": ["melt and quench of 2 cells with the learned potential PET-MAD, 64 runs (163 atoms): 2,626 to 5,977 s each on 4 vCPUs (AMD EPYC, Intel Xeon).", "r²SCAN relaxation, 128 runs (163 atoms): 97 to 1,027 s each on 16 vCPUs (AMD EPYC, Intel Xeon).", "HSE06 single point, 4 runs (163 atoms): 608 to 987 s each on 16 vCPUs (AMD EPYC, Intel Xeon)."]}